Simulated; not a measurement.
{"formula": "MnGa2TeS3", "space_group": "P1", "property": "altermagnetism and spin splitting", "method": {"name": "r²SCAN", "program": "dft", "known_error": "Its classing of a given order agreed with a second analysis for all 137 antiferromagnets in our tests, so it is as sure as the calculated order and structure."}, "notes": ["In the calculated order, spins are opposed in all of the Mn–Mn pairs at 5.56 Å and in none at 5.76 Å. The real crystal's pattern can be another.", "The values leave out spin–orbit coupling.", "The remaining notes are on the crystal's structure and ground state.", "r²SCAN can choose the wrong magnetic order, or give one to a crystal that really has none."], "caution": "The crystal's structure or ground state is in some doubt; see the notes after the results.", "values": {"is_altermagnet": false, "largest_spin_moment_within_a_sphere_μB": 4.21}, "structure": {"cell": {"a": 5.557, "b": 5.757, "c": 6.502, "alpha": 113.34, "beta": 113.66, "gamma": 91.7}, "sites": [["Mn", "1a", 0, 0, 0], ["Ga", "1a", 0.2016, 0.734, 0.4651], ["Ga", "1a", 0.4599, 0.5117, 0.9772], ["Te", "1a", 0.5934, 0.1371, 0.6883], ["S", "1a", 0.1025, 0.6267, 0.7305], ["S", "1a", 0.3428, 0.4016, 0.2333], ["S", "1a", 0.8368, 0.8504, 0.23]], "relaxed_in": "r²SCAN", "starting_structure": "a calculated one from the Open Quantum Materials Database"}, "ground_state": {"method": "r²SCAN", "program": "dft", "energy_above_hull_meV_per_atom": 34, "magnetic_order": "antiferromagnetic"}, "notes_on_the_results": {"notes": ["It isn't an altermagnet, since a translation takes one spin's atoms to the other's, which makes the two spins' bands the same at every k-point. None of the orders that were searched is one.", "The remaining notes are on the crystal's structure and ground state.", "Without a U, the gap in r²SCAN of a compound with moments on an open d shell can be several times too narrow."]}}